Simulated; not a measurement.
{"step": "CH3CH(CH3)NCCH3* → CH3CH(CH2)NCCH3* + H*", "face": "CoSi₂(110)", "about": "Part of a network of reactions for the thermal atomic layer deposition of CoSi2 on itself. The slab was cut from the crystal at rev-vdW-DF2's lattice (a = 5.349 Å), and is 7.6 Å thick, with its lowest 60% of atoms held and Co and Si outermost. In rev-vdW-DF2 its surface energy is 16% above that of the lowest face that was tried, (111), at chemical potentials midway between those of the film's equilibria with its two neighbouring solids. In rev-vdW-DF2's tests of this slab with Cl, CO and an adatom, a finer k-mesh than the energies' moved an energy of adsorption by up to 0.03 eV (1.8%), a wider cell (where the site was the same) by 0.02 eV (1.3%), and more held layers by 0.03 eV (1.8%), where the percentages are of those energies' mean size.", "method": "Plane-wave PAW DFT in our DFT code. rev-vdW-DF2 made the structures and vibrations, from starts that learned potentials proposed, and r²SCAN+rVV10, optB88-vdW and RPBE are single points on those structures. optB88-vdW is close kin to rev-vdW-DF2, so their agreement shows little, and RPBE has no dispersion, so it binds large fragments too weakly. A star marks what is adsorbed. Each fragment is alone in its cell on a clean face, where a film that grows is crowded and rough. Energies are electronic, with no zero-point energy unless they say so. The slab is Co30Si60, with its lowest 54 atoms held, in a cell of 1.21 nm² by 25 Å, with a dipole correction. Its k-mesh is 2×2 shifted for structures and 3×3 shifted for energies, which are extrapolated from a Gaussian smearing of 0.2 eV. Each energy had a search for lower electronic states. rev-vdW-DF2's also tested for a magnet, and the other methods have spin only where it found one. Wavenumbers are with the slab held still, so by the reduced mass the stretch of a bond to one of its atoms is too low, by up to about half where that atom is much the lighter. Reactants and products are each at their lowest found, and apart, from runs that aren't among those timed here. Atoms count as bonded within 1.22 times the sum of their covalent radii plus 0.1 Å, and hollows of different stacking aren't told apart.", "search": "The learned potential PET-MAD began 18 scans and 40 guesses with the bonds half made, and refined the lowest, which it also tried at 24 other places. Another learned potential climbed from 32 copies of the lowest tops. DFT tried 2 of the lowest paths, and a lower one may exist. Moves between sites and conformers are taken to be faster than the step. One calculator jumped between all these structures, which is the likely cause of any warning on its trajectory's energy.", "known_errors": ["Against 15 barriers of small molecules on Ru, Rh, Ir and NiAl, derived from measurements (three are those of functionals that match molecular beams, one of them RPBE), the mean absolute error was 0.41 eV (46% of the mean size) in rev-vdW-DF2, 0.50 (55%) in r²SCAN+rVV10, 0.35 (39%) in optB88-vdW and 0.16 (18%) in RPBE. On average rev-vdW-DF2 put the 7 from the gas 0.56 eV (77%) too low, the 5 splittings on the surface 0.29 eV (31%) too low and the 3 recombinations 0.28 eV (22%) too high. In rev-vdW-DF2, 29 differences between them of over 0.2 eV (0.87 on average) were 58% off, and 86% had the right sign. So rev-vdW-DF2 missed our pass mark (0.2 eV and 25%, with differences under 50% off and 85% right in sign). RPBE met it. Trends between faces are barely tested. No measured case had a halogen, a precursor or a large ligand, or was on Mo or a silicide.", "A random 162 steps were searched again on PET-MAD alone, about three times as hard and from another seed. In rev-vdW-DF2 its top was over 0.1 eV lower (about 14% of a typical barrier) in 24, and that much higher in 11. Only 10 of the lower ones were converged saddles that lead to the products, and those were at most 0.5 eV lower.", "As a test of the program alone, VASP made r²SCAN+rVV10 single points on the same structures for 1099 steps of smaller fragments without spin. Its barriers differed from our DFT code's by a mean 0.004 eV (0.6% of their mean size), and by at most 0.03."], "outcome": "The top is a saddle that was converged on DFT's forces, with a negative curvature along its mode. DFT relaxations from its two sides gave the structures before and after it. Those could stop at 0.05 eV/Å, so either may be a shelf and no true minimum.", "top_above_the_reactants_eV": {"rev-vdW-DF2": 0.86, "r²SCAN+rVV10": 0.82, "optB88-vdW": 0.96, "RPBE": 1.01, "range": "0.19 eV, 21% of their mean size (0.14 eV without RPBE)"}, "reaction_energy_eV": {"rev-vdW-DF2": 0.25, "r²SCAN+rVV10": 0.1, "optB88-vdW": 0.34, "RPBE": 0.44, "range": "0.34 eV, 120% of their mean size (0.24 eV without RPBE)", "signs": "agree"}, "rates": {"about": "By transition-state theory, at kT/h over the highest in free energy of the top and the two sides, with no tunnelling, diffusion or count of equivalent paths. Where two fragments meet, a constant is per site, and is to be multiplied by both coverages. The adsorbate's atoms vibrate harmonically on a rigid slab, with imaginary modes and those under 50 cm⁻¹ raised to that, which understates the entropy of what is loosely bound.", "°C": [200, 300, 400], "forward": {"rev-vdW-DF2_zero_point_change_to_the_top_eV": -0.15, "rev-vdW-DF2_prefactor_over_the_top_at_300_°C_per_s": "2.9e+12", "log10_rate_constant_per_s": {"rev-vdW-DF2": [4.8, 6.2, 7.2], "r²SCAN+rVV10": [5.2, 6.5, 7.5], "optB88-vdW": [3.7, 5.3, 6.4], "RPBE": [3.2, 4.9, 6.0], "range": [2.0, 1.6, 1.5], "range_without_RPBE": [1.5, 1.2, 1.1]}}, "backward": {"rev-vdW-DF2_zero_point_change_to_the_top_eV": -0.03, "rev-vdW-DF2_prefactor_over_the_top_at_300_°C_per_s": "1.4e+13", "log10_rate_constant_per_s": {"rev-vdW-DF2": [7.0, 8.1, 8.9], "r²SCAN+rVV10": [5.7, 7.1, 8.0], "optB88-vdW": [6.8, 8.0, 8.8], "RPBE": [7.4, 8.5, 9.2], "range": [1.7, 1.4, 1.2], "range_without_RPBE": [1.3, 1.0, 0.9]}}}, "in_rev-vdW-DF2": {"apart": {"CH3CH(CH3)NCCH3*": "C to 1 Si; N to 1 Si", "CH3CH(CH2)NCCH3*": "C to 1 Si; N to 1 Si; C to 1 Co", "H*": "H to 1 Co and 1 Si"}, "along_the_path": {"before": {"eV_against_the_top_on_the_structures_mesh": -0.88, "parting_C9–H10_Å": 1.11, "bonded": "C to 1 Si; N to 1 Si"}, "top": {"eV_against_the_top_on_the_structures_mesh": 0.0, "parting_C9–H10_Å": 1.59, "bonded": "C to 1 Si; N to 1 Si; C to 1 Co; H to 1 Co"}, "after": {"eV_against_the_top_on_the_structures_mesh": -0.36, "parting_C9–H10_Å": 2.29, "bonded": "C to 1 Si; N to 1 Si; C to 1 Co; H to 1 Co and 1 Si"}}, "at_the_top": {"bonds_to_the_slab_Å": {"C5–Si(s)": [1.89], "N6–Si(s)": [1.85], "C9–Co(s)": [2.18], "H10–Co(s)": [1.51]}, "own_bonds_Å": {"C1–C5": 1.5, "C5–N6": 1.31, "N6–C7": 1.48, "C7–C9": 1.54, "C7–C13": 1.53}, "bader_charge_e": -1.14, "bader_charges_e": {"C1": 0.01, "C5": -0.04, "N6": -1.41, "C7": 0.33, "C9": -0.16, "C13": 0.01}, "work_function_eV": {"clean": 5.09, "with_it": 4.08}, "d_band_centre_of_the_bonded_atoms_when_clean_eV": -1.17, "largest_move_of_a_slab_atom_Å": 0.29, "wavenumbers_cm-1": "894i 74 101 108 160 169 189 217 260 277 326 349 399 423 541 591 671 717 831 894 957 993 1013 1022 1095 1123 1177 1206 1264 1311 1337 1353 1402 1416 1420 1428 1432 1455 1956 2914 2923 2926 2943 2978 2988 3010 3016 3024", "structure_Å": "C1 0.00 0.00 2.91; H2 -0.17 1.00 3.35; H3 -0.98 -0.46 2.73; H4 0.55 -0.61 3.65; C5 0.77 0.10 1.63; N6 2.00 0.57 1.58; C7 2.72 1.20 2.70; H8 1.99 1.34 3.52; C9 3.21 2.61 2.31; H10 4.21 3.39 1.35; H11 2.43 3.35 2.51; H12 4.05 2.85 3.00; C13 3.82 0.27 3.21; H14 4.29 0.70 4.11; H15 3.41 -0.72 3.47; H16 4.61 0.12 2.45; Si(s) 0.06 -0.38 -0.06; Si(s) 2.85 0.59 -0.06; Co(s) 3.47 2.84 0.16"}}, "run_times": ["a search for a fragment's poses with the learned potential PET-MAD (106 atoms): 957 s on 16 vCPUs (Intel Xeon).", "a search for a step's saddles with the learned potential PET-MAD (106 atoms): 1,323 s on 16 vCPUs (Intel Xeon).", "rev-vdW-DF2 search for a saddle and its ends in our DFT code, with the learned potential PET-MAD choosing the steps (106 atoms): 794 s on 16 vCPUs (AMD EPYC).", "rev-vdW-DF2 relaxation of a slab in our DFT code (90 atoms): 25 s on 16 vCPUs (AMD EPYC).", "rev-vdW-DF2 single point on a slab in our DFT code, with a search for lower electronic states, 3 runs (90 to 106 atoms): 59 to 470 s each on 16 vCPUs (AMD EPYC, Intel Xeon).", "r²SCAN+rVV10 single point on a slab in our DFT code, with a search for lower electronic states, 2 runs (90 to 106 atoms): 132 to 185 s each on 16 vCPUs (AMD EPYC).", "optB88-vdW single point on a slab in our DFT code, with a search for lower electronic states, 2 runs (90 to 106 atoms): 70 to 154 s each on 16 vCPUs (AMD EPYC, Intel Xeon).", "RPBE single point on a slab in our DFT code, with a search for lower electronic states, 2 runs (90 to 106 atoms): 38 to 93 s each on 16 vCPUs (AMD EPYC, Intel Xeon).", "searches for saddles and their ends with a learned potential, and not DFT (106 atoms): 18 s on one shared H100.", "rev-vdW-DF2 force constants of an adsorbate by finite differences in our DFT code, 3 runs (106 atoms): 826 to 1,741 s each on 16 vCPUs (AMD EPYC, Intel Xeon)."]}